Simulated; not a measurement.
{"formula": "Sc11Pt4Al9", "space_group": "Cmmm", "property": "optical response and colour of a metal", "method": {"name": "r²SCAN", "program": "dft", "known_error": "In our tests on 21 metals, its reflectance near 633 nm missed the measured one by 4 percentage points in the median, but by 19 to 28 in copper, TiN and AuAl₂, and in an earlier test by 38 in VN."}, "notes": ["The spectrum is that of independent particles, without local fields or spin–orbit coupling. The free electrons' damping isn't calculated, but taken as 0.1 eV. The transitions between bands are smeared by 0.1 eV, and their lifetimes, which would smooth peaks and dips, are left out.", "A reflectance is a flat surface's at normal incidence, and the colour is that of its mirror reflection in daylight. They and ε are means over polarisations. The film is free-standing and has that mean ε, and the sunlight is AM1.5G. The sphere is far smaller than the wavelength, and a value for a range is a mean over photon energy.", "The lowest plasmon is taken as the first energy at which ε₁ rises through zero with an ε₂ under 2, or under 5 if that zero is sharp. The strongest peak of energy loss can lie far higher. Over 8 eV ε₁ often grazes zero, so the plasmon can be many eV wide, and another zero could have counted. Its energy hasn't been tested against measurement."], "values": {"unscreened_plasma_energy_of_free_electrons_eV": 2.98, "least_unscreened_plasma_energy_over_polarisations_eV": 1.67, "polarisation_of_plasmon_and_onset": "along c", "lowest_plasmon_eV": 13.74, "interband_onset_eV": null, "reflectance_percent": {"450 nm": 54, "550 nm": 55, "633 nm": 57, "650 nm": 56}, "permittivity_at_633_nm": {"ε1": -0.04, "ε2": 24}, "interband_ε2": {"0.5 eV": 53, "0.75 eV": 39, "1 eV": 32, "1.25 eV": 26, "1.5 eV": 24, "2 eV": 23, "3 eV": 13, "5 eV": 8.9}, "plasmonic_quality_−ε1/ε2_at_633_nm": 0.0, "colour_CIELAB": {"L*": 79, "a*": 0, "b*": 1, "C*": 1}, "sunlight_absorbed_by_an_opaque_piece_percent": 42, "daylight_through_a_10_nm_film_percent": 21, "width_of_hyperbolic_range_eV": 0.0, "absorption_of_a_small_sphere_in_water_um2_per_um3": {"400 to 700 nm": 15, "700 to 1350 nm": 5.3}, "mean_interband_ε2_from_800_to_2500_nm": 33}, "structure": {"cell": {"a": 13.483, "b": 20.35, "c": 3.322}, "sites": [["Sc", "2a", 0, 0, 0], ["Sc", "4g", 0.304, 0, 0], ["Sc", "4i", 0, 0.1611, 0], ["Sc", "4i", 0, 0.3714, 0], ["Sc", "8p", 0.2352, 0.1746, 0], ["Pt", "8q", 0.1568, 0.3974, 0.5], ["Al", "2c", 0.5, 0, 0.5], ["Al", "8q", 0.1027, 0.2649, 0.5], ["Al", "8q", 0.1435, 0.071, 0.5]], "relaxed_in": "r²SCAN", "starting_structure": "a calculated one from the Alexandria database"}, "ground_state": {"method": "r²SCAN", "program": "dft", "energy_above_hull_meV_per_atom": 5, "magnetic_order": "none"}, "notes_on_the_results": {"notes": ["The free electrons' plasma energy is 2.98 eV (2.1 along a, 1.7 along b and 4.4 along c). The plasmon is given for light polarised along c, where the crystal conducts best. That polarisation's ε₁ first rises through zero at 1.34 eV, but with an ε₂ of 17 that is too damped to count as a plasmon. The lowest zero that is sharp, or has little loss, is the plasmon at 13.74 eV.", "Up to 8 eV, the mean ε₂ of the transitions between bands has a local peak of 10 at 5.4 eV. For light polarised along c, the ε₂ of the transitions between bands is already over 1 at 0.3 eV, the lowest energy that is looked at, so no onset is given. A clear window, in which it stays under 1 just above the plasmon, is looked for only where the plasmon lies under 5 eV.", "At 633 nm, by axis, ε is −1.2 + 23i along a, −0.68 + 24i along b and 1.7 + 25i along c.", "The absorption of a small sphere of it in water has no strong, clear peak between 0.5 and 5 eV, but rises to 47 μm² per μm³ by 5 eV. The sphere's plasmon needs ε₁ near −3.5 and a small ε₂.", "From 0.3 eV, the lowest energy that is looked at, to 1.33 eV, ε₁ is negative for one polarisation and positive for another, and that is the widest of several such stretches. But to count as hyperbolic it has to be larger in size than ε₂ in both, and no such range is 0.05 eV wide. Within that stretch it comes nearest at 0.56 eV, where ε is 0.07 + 48i along a, 24 + 61i along b and −75 + 48i along c."]}, "run_times": {"this_property": ["r²SCAN single point with independent-particle optics (24 atoms, 168 k-points, 84-point k-mesh for the optics, 322 bands, k·p interpolation between the k-points): 1.7 min on 16 vCPUs (AMD EPYC)."]}}